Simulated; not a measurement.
{"series": "Ir(EtCp)(cod)* → Ir(cyclo[C(CHCH3)CHCHCHCH])(cod)* + H* (EtCp is ethylcyclopentadienyl, C7H9) (cod is 1,5-cyclooctadiene, C8H12) on Ir(211)", "what_changes": "the layer that covers the face", "about": "These values are gathered from the members' own records, and the series may have further members that aren't given here. A pair of members is compared in the methods that have both. The methods disagree on it if two put it in opposite orders, each by more than any stated margin, and it's otherwise too close to tell if one is within that margin. Signs are counted likewise. A percentage is null where the mean size is within the margin. Agreement between methods doesn't show that they're right.", "quantities": [{"quantity": "the top above the free molecule, in eV", "methods_and_checks": ["Plane-wave PAW DFT. rev-vdW-DF2 made the structures and vibrations, from starts that learned potentials proposed, and r²SCAN+rVV10, optB88-vdW and RPBE are single points on those structures. optB88-vdW is close kin to rev-vdW-DF2, so their agreement shows little. RPBE has no dispersion, so it binds large fragments too weakly, to the slab and to each other. A star marks what is adsorbed. Energies are electronic, with no zero-point energy unless they say so. PET-MAD ran with D3 dispersion. A covered cell keeps its whole layer, and no barrier to getting through that is counted. Against 15 barriers of small molecules on Ru, Rh, Ir and NiAl, derived from measurements (three are those of functionals that match molecular beams, one of them RPBE), the mean absolute error was 0.41 eV (46% of the mean size) in rev-vdW-DF2, 0.50 (55%) in r²SCAN+rVV10, 0.35 (39%) in optB88-vdW and 0.16 (18%) in RPBE. On average rev-vdW-DF2 put the 7 from the gas 0.56 eV (77%) too low, the 5 splittings on the surface 0.29 eV (31%) too low and the 3 recombinations 0.28 eV (22%) too high. In rev-vdW-DF2, 29 differences between them of over 0.2 eV (0.87 on average) were 58% off, and 86% had the right sign. So rev-vdW-DF2 missed our pass mark (0.2 eV and 25%, with differences under 50% off and 85% right in sign). RPBE met it. Trends between faces are barely tested. No measured case had a halogen, a precursor or a large ligand, or was on Mo or a silicide. That check is of clean faces. Among spectators only two values were checked, water's binding among O on Ru and CO's barrier to burning among O on Rh (with 0.44 of a layer, against the measured 0.5), and the mean absolute error was 0.18 eV (20% of the mean size) in rev-vdW-DF2, 0.33 (37%) in r²SCAN+rVV10, 0.18 (21%) in optB88-vdW and 0.27 (30%) in RPBE. These are too few for a pass."], "members": [{"member": "none", "rev-vdW-DF2": -3.62, "r²SCAN+rVV10": -4.44, "optB88-vdW": -3.35, "RPBE": 0.2}, {"member": "(EtCp)*, 2 in the cell, or 1.1 a nm² (EtCp is ethylcyclopentadienyl, C7H9)", "note": "Its own record lists doubts. ", "rev-vdW-DF2": -2.94, "r²SCAN+rVV10": -3.72, "optB88-vdW": -2.73, "RPBE": 1.18}, {"member": "H*, 10 in the cell, or 5.5 a nm²", "note": "Its own record lists doubts.", "rev-vdW-DF2": -2.28, "r²SCAN+rVV10": -3.09, "optB88-vdW": -1.97, "RPBE": 1.68}, {"member": "CO*, 14 in the cell, or 7.7 a nm²", "note": "Its own record lists doubts.", "rev-vdW-DF2": -1.27, "r²SCAN+rVV10": -1.78, "optB88-vdW": -1.4, "RPBE": 1.94}, {"member": "NH*, 14 in the cell, or 7.7 a nm²", "note": "Its own record lists doubts.", "rev-vdW-DF2": 0.42, "r²SCAN+rVV10": 0.05, "optB88-vdW": 0.21, "RPBE": 2.19}, {"member": "O*, 14 in the cell, or 7.7 a nm²", "note": "Its own record lists doubts.", "rev-vdW-DF2": -1.05, "r²SCAN+rVV10": -1.39, "optB88-vdW": -1.31, "RPBE": 0.92}], "agreement": {"margin": 0.05, "all methods but RPBE": {"on_each_member's_sign": {"agree": 5, "disagree": 0, "too_close_to_tell": 1}, "on_each_pair's_order": {"agree": 15, "disagree": 0}}, "all methods": {"on_each_member's_sign": {"agree": 0, "disagree": 5, "too_close_to_tell": 1}, "on_each_pair's_order": {"agree": 12, "disagree": 3}}, "r²SCAN+rVV10 against rev-vdW-DF2": {"on_each_member's_sign": {"agree": 5, "disagree": 0, "too_close_to_tell": 1}, "on_each_pair's_order": {"agree": 15, "disagree": 0}, "mean_difference": -0.605, "mean_absolute_difference_as_percent_of_the_mean_size": 31.3, "mean_absolute_difference_in_changes_between_members_as_percent_of_their_mean_size": 14.8}, "optB88-vdW against rev-vdW-DF2": {"on_each_member's_sign": {"agree": 6, "disagree": 0}, "on_each_pair's_order": {"agree": 15, "disagree": 0}, "mean_difference": 0.0317, "mean_absolute_difference_as_percent_of_the_mean_size": 12.0, "mean_absolute_difference_in_changes_between_members_as_percent_of_their_mean_size": 17.2}, "RPBE against rev-vdW-DF2": {"on_each_member's_sign": {"agree": 1, "disagree": 5}, "on_each_pair's_order": {"agree": 12, "disagree": 3}, "mean_difference": 3.14, "mean_absolute_difference_as_percent_of_the_mean_size": 162.8, "mean_absolute_difference_in_changes_between_members_as_percent_of_their_mean_size": 68.2}}}]}